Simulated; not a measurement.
{"formula": "CuHfTiS4", "space_group": "Imma", "property": "orbital make-up of the electronic states", "method": {"name": "r²SCAN, with Löwdin's projections of the states", "program": "our DFT code", "known_error": "In our tests on 61 crystals, our DFT code and VASP agreed within 0.05 eV on a centre and 1 point on a share nine times in ten, but another choice of orbitals often changes a share by 10 to 60% of itself, and typically moves a centre by 0.1 eV, or by 0.3 for an early metal's d and 0.7 for a metal's p."}, "notes": ["Our DFT code projects the states on free atoms' orbitals, made orthogonal by Löwdin's method, and our own script averages over energy, so counts and shares are approximate.", "A shell's centre is the mean energy of the middle 80% of its filled states, over all its element's atoms, and its marks are the means around their 10% and 90% points. Its count includes its share of the bonds, so a formally empty shell has one too.", "Energies are from the Fermi level, and states are counted down to −12 eV, or −17 for Hf 5d, Ti 3d and S 3p. A shell may have gaps between its marks, so its centre is a mean and needn't be a level. Weight in a distant band can pull a mark far out, and the centre too.", "Densities of states are of both spins, and are converged to about 5%, except beside narrow peaks and in dips. Those at the Fermi level are averaged over about 0.1 eV, so beside a steep edge they take in its tail.", "The rest of the states lies in shells that aren't named, such as most elements' outer s, or in no orbital, as between the atoms. Most metals' empty p shells aren't projected on, so their neighbours' counts and shares take in part of that weight.", "These states are calculated without spin–orbit coupling, which would split Hf 5d.", "The remaining notes are on the crystal's structure and ground state.", "Without a U, r²SCAN can turn an insulating sulfide or selenide with moments into a metal, as r²SCAN did GaV₄S₈ in our tests, though most such metals had no gap in HSE06 either.", "r²SCAN can give a metal moments that are too large, or that the real one lacks, and can choose the wrong order."], "caution": "The crystal's structure or ground state is in some doubt; see the notes after the results.", "values": {"filled_shells": {"Cu 3d": {"electrons_per_atom": 9.7, "centre_eV": -2.56, "lower_mark_eV": -4.7, "upper_mark_eV": -1.6}, "Hf 5d": {"electrons_per_atom": 2.7, "centre_eV": null, "lower_mark_eV": null, "upper_mark_eV": -1.5}, "Ti 3d": {"electrons_per_atom": 2.7, "centre_eV": -3.05, "lower_mark_eV": null, "upper_mark_eV": -0.2}, "S 3p": {"electrons_per_atom": 4.7, "centre_eV": -4.3, "lower_mark_eV": -6.1, "upper_mark_eV": -2.1}}, "states_at_the_fermi_level_per_eV_per_atom": 0.33, "mean_states_per_eV_per_atom_in_ranges_from_the_fermi_level": {"−1.5 to 0 eV": 0.22, "−0.3 to 0 eV": 0.3, "0 to 0.3 eV": 0.47, "0 to 1.5 eV": 0.5}, "shares_at_the_fermi_level_percent": {"Ti 3d": 65, "Hf 5d": 14, "S 3p": 13, "Cu 3d": 3, "the rest": 6}, "states_at_the_fermi_level_per_eV_per_atom_of_its_element": {"Cu 3d": 0.062, "Hf 5d": 0.31, "Ti 3d": 1.5, "S 3p": 0.073}}, "structure": {"cell": {"a": 7.123, "b": 7.288, "c": 10.187}, "sites": [["Cu", "4e", 0, 0.25, 0.6318], ["Hf", "4a", 0, 0, 0], ["Ti", "4c", 0.25, 0.25, 0.25], ["S", "8h", 0, 0.0125, 0.2489], ["S", "8i", 0.2479, 0.25, 0.0055]], "relaxed_in": "r²SCAN", "starting_structure": "a calculated one from the Alexandria database"}, "ground_state": {"method": "r²SCAN", "program": "our DFT code", "energy_above_hull_meV_per_atom": 7, "magnetic_order": "ferrimagnetic", "kind_of_order_is_decided_in_this_method": false}, "notes_on_the_results": {"notes": ["Part of Hf 5d lies far down, among the s bands, which pull its lower mark down to −12.9 eV, and can pull its centre too, which comes out at −5.09 eV, so neither is given as a value.", "Part of Ti 3d lies far down, among the s bands, which pull its lower mark down to −7.8 eV, so that isn't given as a value.", "Within 1.5 eV of the Fermi level the density of states, per eV and atom and averaged over about 0.1 eV, is highest (0.78) at the lower end of that range. Within 1.5 eV of the Fermi level it is lowest (0.027) at −0.70 eV.", "The remaining notes are on the crystal's structure and ground state.", "The magnetic order is undecided, since the lowest states are too close to rank with confidence.", "In its magnetic order, a distortion shifts atoms by up to 0.04 Å, which is averaged out in the structure that is given."]}, "run_times": {"this_property": ["Our DFT code, r²SCAN single point with density of states (28 atoms, 108 k-points, 726-point k-mesh for the density of states, spin-polarised): 6.2 min on 16 vCPUs (AMD EPYC)."]}}